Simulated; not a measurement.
{"formula": "AlTaO4", "space_group": "I4_1md", "property": "electronic permittivity and Born charges", "method": {"name": "HSE06 perturbation theory, with the ions held, on the structure from r²SCAN", "program": "dft", "known_error": "In our tests of HSE06 on 19 crystals without moments, the electronic permittivity was typically 2% from the measured one, and at worst 35% too low."}, "notes": ["The indices and the reflectance, at normal incidence, hold well below the gap and above the vibrations, and the polarisability is by Clausius and Mossotti's relation. A single permittivity is a mean over directions, and the single index and the reflectance follow from the mean electronic permittivity. The principal indices are listed lowest first, and the birefringence is their spread.", "Tensors have x along a and y in the plane of a and b, and a Born tensor is that of the atom at its site's listed position, with a row for each direction of the field. An element's sites are numbered in the structure's order.", "The structure's stability wasn't tested in HSE06.", "The values leave out spin–orbit coupling.", "The remaining notes are on the crystal's structure and ground state.", "In a wide-gap oxide of Ti, V, Nb, Ta, Mo or W, the gap in r²SCAN is typically 0 to 15% below the measured edge of absorption, by our tests."], "structure": {"cell": {"a": 6.468, "c": 5.914}, "sites": [["Al", "4a", 0, 0, 0], ["Ta", "4a", 0, 0, 0.4895], ["O", "8b", 0, 0.1941, 0.7623], ["O", "8b", 0, 0.1997, 0.2486]], "relaxed_in": "r²SCAN", "starting_structure": "a calculated one from the Alexandria database"}, "values": {"electronic_permittivity": 4.08, "refractive_index": 2.02, "principal_refractive_indices": [2.009, 2.009, 2.041], "birefringence": 0.032, "reflectance_below_the_gap": 0.114, "electronic_polarisability_Å3_per_formula_unit": 7.48, "electronic_permittivity_tensor": [[4.04, 0, 0], [0, 4.04, 0], [0, 0, 4.16]], "born_charges_e": [{"site": "Al", "mean": 3.45, "tensor": [[3.77, 0, 0], [0, 2.61, 0], [0, 0, 3.97]]}, {"site": "Ta", "mean": 6.5, "tensor": [[6.95, 0, 0], [0, 6.28, 0], [0, 0, 6.27]]}, {"site": "O1", "mean": -2.78, "tensor": [[-1.38, 0, 0], [0, -4.35, -0.54], [0, -0.48, -2.63]]}, {"site": "O2", "mean": -2.19, "tensor": [[-1.32, 0, 0], [0, -2.76, 0.77], [0, 0.62, -2.49]]}]}, "ground_state": {"method": "r²SCAN", "program": "dft", "energy_above_hull_meV_per_atom": 42, "magnetic_order": "none"}, "notes_on_the_results": {"notes": ["The remaining notes are on the crystal's structure and ground state.", "The crystal lies 42 meV per atom above another structure of this formula, a measured one (COD 9004254) in space group Pbcn."]}, "run_times": {"this_property": ["HSE06 single point (12 atoms, 3×3×3 k-mesh): 8 s on 16 vCPUs (AMD EPYC).", "HSE06 DFPT permittivity and Born charges with their ground state (12 atoms, 3×3×3 k-mesh, further k-points of its own for the field's response): 24 s on 16 vCPUs (AMD EPYC).", "Together these used 8.5 vCPU-minutes."]}}